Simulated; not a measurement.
{"formula": "Cd2PdBr8", "space_group": "C2/m", "property": "relaxed structure and formation energy", "method": {"name": "r²SCAN+rVV10", "program": "dft", "known_error": "On crystals of molecules or chains in our tests, it missed measured formation enthalpies by 0.07 eV per atom and volumes by 3% on average. Its competing phases and elements may have used any of our builds. Put on one zero, their energies agreed within 0.13 meV per atom in nine of ten, but about one magnetic run in fifty ended in another state."}, "notes": ["The hull is built from a list of measured and predicted phases of these elements, in the same method. Most of those were relaxed by a learned potential and then loosely by DFT, which in a few left the potential's cell as it was.", "In our tests the cohesive energies of 22 transition metals missed by 0.4 eV per atom on average, and a compound carries its elements' errors in proportion.", "A label such as Br1 counts that element's sites, in the structure's order.", "Our list of phases has no other structure of this formula, so none was compared."], "caution": "Some of these results are doubtful; see the notes after them.", "values": {"formation_energy_eV_per_atom": -0.626, "energy_above_hull_meV_per_atom": 74, "cohesive_energy_eV_per_atom": 2.35, "band_gap_eV": 1.09, "gap_is_direct": false, "least_direct_gap_eV": 1.2, "density_g_per_cm3": 4.88, "volume_Å3_per_atom": 30.04, "magnetic_order": "none", "dimensions_of_bonding": 1, "is_polar": false, "nearest_neighbours_Å": {"Pd–Br": 2.49, "Cd–Br": 2.56}, "neighbours": {"Cd": "4 Br (1 at 2.56, 1 at 2.62 and 2 at 2.70 Å) [CdBr₄, with angles of 81, 105, 107 and 127°]", "Pd": "6 Br (2 at 2.49 and 4 at 2.50 Å) [PdBr₆ octahedron]", "Br1": "1 Pd at 2.49 Å and 1 Cd at 2.62 Å (Pd–Br–Cd 110°)", "Br2": "1 Cd at 2.56 Å", "Br3": "1 Pd at 2.50 Å and 1 Cd at 2.70 Å (Pd–Br–Cd 94°)"}, "shortest_distances_of_other_pairs_Å": {"Cd–Pd": 3.8}, "lowest_mixture_of_other_formulas": [{"formula": "CdBr2", "space_group": "P6_3mc", "share_of_atoms": 0.545, "formation_energy_eV_per_atom": -1.048, "structure_is_from": "the Materials Project"}, {"formula": "PdBr3", "space_group": "C2/c", "share_of_atoms": 0.364, "formation_energy_eV_per_atom": -0.351, "structure_is_by_analogy": true}, {"formula": "Br2", "share_of_atoms": 0.091}], "energy_above_that_mixture_meV_per_atom": 74}, "structure": {"cell": {"a": 13.833, "b": 7.104, "c": 6.739, "beta": 93.78}, "sites": [["Cd", "4i", 0.1542, 0, 0.4877], ["Pd", "2a", 0, 0, 0], ["Br", "4i", 0.1662, 0, 0.8767], ["Br", "4i", 0.3297, 0, 0.3909], ["Br", "8j", 0.0558, 0.2461, 0.2458]], "relaxed_in": "r²SCAN+rVV10", "before_relaxation": {"source": "a calculated one from the Alexandria database", "space_group": "C2/m", "cell": {"a": 14.588, "b": 7.632, "c": 6.84, "beta": 94.1}, "sites": [["Cd", "4i", 0.1579, 0, 0.4679], ["Pd", "2a", 0, 0, 0], ["Br", "4i", 0.1547, 0, 0.8572], ["Br", "4i", 0.3321, 0, 0.426], ["Br", "8j", 0.0608, 0.2339, 0.2393]]}}, "notes_on_the_results": {"notes": ["DFT reaches this structure both by itself and after a learned potential has taken the relaxation's first steps. No distortion of lower symmetry was looked for, except any that an order of spins or orbitals brings, so the crystal may be unstable against one.", "Through its 4 Br, Cd shares an edge with 1 Pd, and a corner with 1 Pd. Through its 6 Br, Pd shares edges with 2 Cd, and corners with 2 Cd.", "The strongest bonds, judged by their lengths, form chains, and the shortest contact between those is Br–Br at 3.35 Å.", "The formation energy is relative to hcp Cd, fcc Pd (ferromagnetic in r²SCAN+rVV10, unlike the real metal; the moments lower that metal by about 10 meV per Pd atom) and solid Br₂.", "No moments survive from a start with parallel spins.", "The band gap is indirect, from Γ to a point near k = (0.27, 0, 0.46). The least direct gap lies at a point near k = (0.5, 0, −0.19). Here k is in the reciprocal axes of the conventional cell.", "In our tests on compounds of Rh, Ir, Pd, Pt or Au with oxygen or a halogen, so narrow a gap in r²SCAN+rVV10 was typically 45 to 65% narrower than HSE06's, which may itself be too wide."]}, "run_times": {"relaxation_and_ground_state": ["The learned potential PET-MAD, first guess at the structure, which DFT may not use (11 atoms): 13 s on 4 vCPUs (Intel Xeon).", "r²SCAN+rVV10 single point, 2 runs (11 atoms, spin-polarised): 24 s (36 k-points) and 26 s (30 k-points) on 4 vCPUs (Intel Xeon).", "r²SCAN+rVV10 relaxation, 3 runs (11 atoms): from 6 s (24 k-points, 2 steps) to 14 s (135 k-points, 2 steps) on 16 vCPUs, summing to 27 s.", "r²SCAN+rVV10 relaxation (11 atoms, 18 k-points, 6 steps): 13 s on 4 vCPUs (Intel Xeon).", "r²SCAN+rVV10 single point with band energies, 2 runs (11 atoms, 36 k-points): 8 s (bands at 79 k-points) and 10 s (bands at 60 k-points) on 16 vCPUs (Intel Xeon).", "r²SCAN+rVV10 single point with band energies (11 atoms, 36 k-points, bands at 10 k-points): 15 s on 4 vCPUs (Intel Xeon).", "Together these used 18 vCPU-minutes."]}}